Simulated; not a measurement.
{"film": "amorphous Ga–Zn oxide (Ga:Zn = 1:1)", "defect": "an oxygen vacancy", "method": "Plane-wave PAW DFT in VASP 6.6.1, with the potentials In_d, Ga_d_GW, Zn, O and H, at 450 eV, in a periodic amorphous cell of about 72 metal atoms, made self-consistent at the one k-point (¼, ¼, ¼). Each run begins with a rough one in PBEsol, which in a charged cell gives a BRMIX warning, as it starts from neutral atoms. Every run is a single point at a structure that r²SCAN relaxed in our DFT code, in a cell that a learned potential had quenched. A defect's structure is a minimum from a search about one site. It needn't be the lowest there, nor its charge the stable one. The cell has one defect for about 100 O, and a uniform background cancels any charge. Its O are matched to the perfect film's by the least movement, which also names any vacant site, and a distance from the defect is from the nearest of that site and its H. r²SCAN and LAK are meta-GGAs, and HSE06 is a screened hybrid. A quadrupole coupling, as NMR sees it, is C_Q = eQV_zz/h, where V_zz is the largest principal value in size of the electric field gradient at the nucleus, with the atoms at rest and no spin. η is that tensor's asymmetry, from 0 to 1, and near 1 the sign of C_Q means little. Q is 2.85783 for ²H, −25.58 for ¹⁷O, 772 for ¹¹⁵In, 107 for ⁷¹Ga and 122 for ⁶⁷Zn, in mb (Pyykkö, Mol. Phys. 116, 1328, 2018), the last good to 8%. The cores are frozen, so their polarisation is left out. The atoms described are any H, any hydroxyl's O, the nearest metal to any H on metal and, where electrons are trapped, the nearby metal or pair of metals whose spheres gain most s electrons in r²SCAN. Beside an H, those must also match the metals that hold the electrons in our DFT code. If that leaves no O or no metal, the most changed one is added, which is that within 4 Å whose 1s level the defect moves most, up or down. In, Ga and Zn count as bonded to O within 2.65, 2.35 and 2.5 Å, and to H within 2.45, 2.2 and 2.25, and H to O within 1.3.", "film's_making": "The film is modelled by 8 cubic, periodic and stoichiometric cells of 162 atoms, with no surface and no hydrogen of their own. A learned potential cooled each from a melt, at 10 K/ps from 1,900 to 700 K, at no pressure. r²SCAN relaxed the cells to zero pressure, though a cube keeps a shear stress of about 1 GPa, and aged them: it put a vacancy (neutral, and +2) or a proton at each O, or a hydride beside each metal atom, relaxed, undid that and relaxed again, and kept any form that was over 0.04 eV lower with no O–O or metal–metal bond. A wider search can still find lower ones. A sputtered or ALD film isn't made so, and its structure may differ.", "known_errors": "Against PySCF's r²SCAN with all electrons in 11 small molecules, the gradients at In, Ga and Zn were on average 10 to 12% too small with the usual potentials, and 2 to 4% with semicore ones, which free the next s and p shells. With either they were about 4% too small at O, and 3% too large at H. In four cells of amorphous InGaZnO₄, semicore potentials raised In's by 10%, Ga's by 9% and Zn's by 4%. No value here is corrected for that. In five defects' cells with the usual potentials, a cutoff of 600 eV or four k-points moved an element's in r²SCAN by under 1% on average. No larger cell was tried, and no second code has repeated a film.", "lab_check": "Against seven measured couplings of Zn, Ga and O in crystalline oxides and hydroxides, r²SCAN's median miss was 20%, which misses our bar of 15%, LAK's 20% and HSE06's 18%. r²SCAN's were 20 to 26% too small at three Ga, 43% at the one Zn, and up to 17% too large at three O. With semicore potentials, which we tried afterwards, its median miss was 18%. We found none at In or H, or in a film.", "series": "Quadrupole couplings: oxygen vacancies in amorphous Ga–Zn oxide (Ga:Zn = 1:1)", "cell": {"name": "cell 3, site 89", "atoms_with_no_defect": "Ga36 Zn36 O90", "side_Å": 12.71, "film's_density_g/cm³": 5.17}, "charge": "0", "metals_about_the_vacant_site_in_the_perfect_film": "GaZn3", "atoms_within_4_Å_of_the_defect_or_described_below,_by_their_numbers_in_this_cell,_xyz_in_Å": "the vacant site: 0.00 0.00 0.00; Zn 36: -0.07 -0.32 -1.57; Ga 14: -0.86 -1.10 0.84; Zn 58: -0.58 1.61 0.48; O 108: -2.26 1.66 -0.43; O 141: -0.45 -1.12 2.63; O 119: 0.89 2.77 -0.19; O 147: 1.25 -1.88 -1.84; O 145: -1.81 -1.17 -2.01; O 95: -1.05 1.43 2.37; Ga 16: -2.82 0.01 -0.95; Zn 60: 2.32 1.80 0.71; O 120: 1.88 0.71 2.29; O 154: -2.82 -1.04 0.62; O 107: -0.61 -2.99 0.36; O 73: -0.21 1.11 -2.87; O 153: 3.20 0.24 -0.08; Ga 21: 1.16 -3.02 -0.35; Zn 45: 2.78 -0.87 1.52; Ga 1: 0.38 0.52 3.31; O 83: 2.11 -2.58 1.13; Zn 65: 0.46 2.84 -2.19; Zn 42: 3.15 -0.94 -1.56", "nuclei": [{"nucleus": "¹⁷O of atom 154", "is": "the most changed O within 4 Å", "neighbours_(and_how_many_O_each_metal_has)": "Ga at 1.85 Å (4 O), Ga at 1.89 Å (4 O), Ga at 1.98 Å (3 O)", "from_the_defect_Å": 3.07, "in_the_perfect_film": "Ga at 1.86 Å (4 O), Ga at 1.90 Å (4 O), Ga at 1.90 Å (4 O)", "moved_from_there_Å": 0.03, "in_the_perfect_film_in_r²SCAN": {"C_Q_MHz": 5.89, "η": 0.35}, "C_Q_MHz": {"r²SCAN": 5.58, "LAK": 5.18, "HSE06": 5.78}, "η": {"r²SCAN": 0.47, "LAK": 0.46, "HSE06": 0.48}}, {"nucleus": "⁷¹Ga of atom 14", "is": "a metal with a share of the trapped electrons", "neighbours": "O at 1.84, 1.97 and 1.98 Å; nearest metal Zn at 2.65 Å", "from_the_defect_Å": 1.62, "in_the_perfect_film": "O at 1.80, 1.83, 1.90 and 1.91 Å; nearest metal Ga at 2.95 Å", "moved_from_there_Å": 0.21, "s_electrons_gained_in_r²SCAN": 0.1, "in_the_perfect_film_in_r²SCAN": {"C_Q_MHz": 14.6, "η": 0.94}, "C_Q_MHz": {"r²SCAN": -23.3, "LAK": -24.6, "HSE06": -24.7}, "η": {"r²SCAN": 0.58, "LAK": 0.57, "HSE06": 0.57}}], "other_atoms_within_4_Å": {"columns": "the atom (and its neighbours), its distance from the defect in Å, C_Q in MHz in the perfect film in r²SCAN, the same here in r²SCAN, LAK and HSE06, and η here in r²SCAN", "rows": ["Zn 36 (3 O, was 4 O) 1.61 -18.5 -14.4 -14.6 -15.0 0.27", "Zn 58 (3 O, was 4 O) 1.78 23.9 27.2 26.9 27.0 0.20", "O 108 (GaZn2) 2.84 4.76 4.97 4.59 5.15 0.63", "O 141 (Ga2Zn) 2.89 5.18 5.07 4.67 5.26 0.51", "O 119 (Zn4) 2.91 -2.67 3.11 2.86 3.23 0.52", "O 147 (GaZn3) 2.91 2.93 2.41 2.35 2.48 0.64", "O 145 (Ga2Zn) 2.94 5.43 5.65 5.23 5.82 0.88", "O 95 (Ga2Zn) 2.96 6.13 6.29 5.90 6.42 0.51", "Ga 16 (4 O) 2.97 22.9 20.4 20.4 21.2 0.29", "Zn 60 (4 O) 3.02 36.5 23.5 24.0 24.0 0.67", "O 120 (GaZn2) 3.05 3.21 3.39 3.21 3.47 0.73", "O 107 (Ga3) 3.07 5.95 5.76 5.42 5.91 0.52", "O 73 (GaZn2) 3.08 5.27 -5.89 -5.63 -6.05 0.77", "O 153 (Zn4) 3.21 -1.40 -2.25 -2.08 -2.35 0.59", "Ga 21 (4 O) 3.25 13.9 11.1 11.1 11.6 0.85", "Zn 45 (4 O) 3.28 -17.9 -18.3 -18.6 -19.2 0.41", "Ga 1 (5 O) 3.37 14.2 10.9 10.9 11.3 0.55", "O 83 (GaZn2) 3.52 4.83 4.75 4.41 4.89 0.21", "Zn 65 (4 O) 3.61 -13.2 -12.0 -12.2 -12.4 0.94", "Zn 42 (4 O) 3.63 18.0 15.0 15.2 15.5 0.82"]}, "run_times": ["r²SCAN ground state, with core levels and field gradients, in VASP, 2 runs (161 to 162 atoms): 385 to 504 s each on 16 vCPUs (Intel Xeon).", "LAK ground state, with core levels and field gradients, in VASP (161 atoms): 449 s on 16 vCPUs (Intel Xeon).", "HSE06 ground state, with core levels and field gradients, in VASP (161 atoms): 2,386 s on 16 vCPUs (AMD EPYC)."]}